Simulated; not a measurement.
{"formula": "Sr3Fe2TiO9", "space_group": "P-3m1", "property": "magnetic ground state among collinear orders", "method": {"name": "r²SCAN+U (U = 2.5 eV on Fe and 1.4 eV on Ti)", "program": "dft", "known_error": "On oxides and halides with a U in our tests, it told rightly whether a magnet has a net moment or is an antiferromagnet in 158 of 184, missed measured ordered moments by 0.3 μB on average, and gave an order to 10 of 11 that really have none. Its competing phases and elements may have used any of our builds. Put on one zero, their energies agreed within 0.13 meV per atom in nine of ten, but about one magnetic run in fifty ended in another state."}, "notes": ["The moments are spins alone, and a site's is that within a sphere whose radius is about 0.4 of its atom's shortest bond.", "A label such as O2 counts that element's sites, in the structure's order.", "The polarisation is averaged over about 0.1 eV."], "caution": "Some of these results are doubtful; see the notes after them.", "values": {"magnetic_order": "ferromagnetic", "kind_of_order_is_decided_in_this_method": true, "net_moment_μB_per_formula_unit": 8.0, "magnetisation_T": 0.54, "site_moments_μB": {"Fe": 3.48, "Ti": 0.06, "O2": 0.06}, "spin_polarisation_at_fermi_level_percent": 59, "whole_band_gap_of_the_insulating_spin_eV": 1.43, "list_of_orders": [{"order": "parallel spins", "energy_meV_per_magnetic_atom": 0}, {"order": "spins opposed in none of the Fe–Fe pairs at 3.87 Å and 1/3 at 5.47 Å", "energy_meV_per_magnetic_atom": 13.7}, {"order": "spins opposed in 1/6 of the Fe–Fe pairs at 3.87 Å and 1/3 at 5.47 Å", "energy_meV_per_magnetic_atom": 61}, {"order": "spins opposed in 1/3 of the Fe–Fe pairs at 3.87 Å and 2/3 at 5.47 Å", "energy_meV_per_magnetic_atom": 73}, {"order": "spins opposed in all of the Fe–Fe pairs at 3.87 Å and none at 5.47 Å", "energy_meV_per_magnetic_atom": 346}]}, "structure": {"cell": {"a": 5.475, "c": 6.697}, "sites": [["Sr", "1a", 0, 0, 0], ["Sr", "2d", "1/3", "2/3", 0.3313], ["Fe", "2d", "1/3", "2/3", 0.8332], ["Ti", "1b", 0, 0, 0.5], ["O", "3e", 0.5, 0, 0], ["O", "6i", 0.1674, 0.8326, 0.6681]], "relaxed_in": "r²SCAN+U (U = 2.5 eV on Fe and 1.4 eV on Ti)", "starting_structure": "a calculated one from the Alexandria database"}, "ground_state": {"method": "r²SCAN+U", "program": "dft", "energy_above_hull_meV_per_atom": 14}, "notes_on_the_results": {"notes": ["By their coarse meshes of k-points, the list's energies can be several meV off.", "The pairs that O bridges at over 140° are Fe–O–Fe at 3.87 Å (180°).", "This is the lowest state found from ten collinear starts. The list's distances and energies, per Fe, are from rougher runs with fewer k-points, on the structure relaxed from parallel spins. With the two compared states relaxed and with the full k-points, the best other state lies 15.0 meV per Fe higher. The list leaves out further states, from +103 up.", "The Fe ions lie on a symmetry axis and, by a rough count from the net moment, may have their d level partly filled, and no run started from a Jahn–Teller distortion that alternates from ion to ion. So r²SCAN+U could have missed a gap that needs such a distortion, or an order of the orbitals or charges.", "The electrons with a U may settle in several states, and this is the lowest that a search found in this cell.", "It is a half-metal, with its gap in the minority spin. The polarisation's average reaches an edge of that gap, so the polarisation isn't a half-metal's 100% in the other spin, and the crystal may only be near one.", "The crystal comes out as a metal with its U, which suits insulators: a U favours moments, and an order of charges or orbitals that would open a gap can be missed."]}}